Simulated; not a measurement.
{"formula": "Sc4Cu3Au2", "space_group": "C2/m", "property": "orbital make-up of the electronic states", "method": {"name": "r²SCAN, with Löwdin's projections of the states", "program": "our DFT code", "known_error": "In our tests on 61 crystals, our DFT code and VASP agreed within 0.05 eV on a centre and 1 point on a share nine times in ten, but another choice of orbitals often changes a share by 10 to 60% of itself, and typically moves a centre by 0.1 eV, or by 0.3 for an early metal's d and 0.7 for a metal's p."}, "notes": ["Our DFT code projects the states on free atoms' orbitals, made orthogonal by Löwdin's method, and our own script averages over energy, so counts and shares are approximate.", "A shell's centre is the mean energy of the middle 80% of its filled states, over all its element's atoms, and its marks are the means around their 10% and 90% points. Its count includes its share of the bonds, so a formally empty shell has one too.", "Energies are from the Fermi level, and states are counted down to −12 eV, or −17 for Sc 3d. A shell may have gaps between its marks, so its centre is a mean and needn't be a level. Weight in a distant band can pull a mark far out, and the centre too.", "Densities of states are of both spins, and are converged to about 5%, except beside narrow peaks and in dips. Those at the Fermi level are averaged over about 0.1 eV, so beside a steep edge they take in its tail.", "The rest of the states lies in shells that aren't named, such as most elements' outer s, or in no orbital, as between the atoms. Most metals' empty p shells aren't projected on, so their neighbours' counts and shares take in part of that weight.", "The d shell of Sc is wide enough to take in part of the neighbours' states, so its weight in the filled states and at the Fermi level can be too high.", "These states are calculated without spin–orbit coupling, which would split Au 5d."], "values": {"filled_shells": {"Sc 3d": {"electrons_per_atom": 1.9, "centre_eV": -2.12, "lower_mark_eV": -5.5, "upper_mark_eV": -0.2}, "Cu 3d": {"electrons_per_atom": 9.7, "centre_eV": -3.24, "lower_mark_eV": -4.2, "upper_mark_eV": -2.6}, "Au 5d": {"electrons_per_atom": 9.6, "centre_eV": -5.33, "lower_mark_eV": -5.8, "upper_mark_eV": -4.0}}, "states_at_the_fermi_level_per_eV_per_atom": 0.58, "mean_states_per_eV_per_atom_in_ranges_from_the_fermi_level": {"−1.5 to 0 eV": 0.54, "−0.3 to 0 eV": 0.63, "0 to 0.3 eV": 0.63, "0 to 1.5 eV": 0.89}, "shares_at_the_fermi_level_percent": {"Sc 3d": 62, "Cu 3d": 5, "Au 5d": 3, "the rest": 31}, "states_at_the_fermi_level_per_eV_per_atom_of_its_element": {"Sc 3d": 0.8, "Cu 3d": 0.09, "Au 5d": 0.073}}, "structure": {"cell": {"a": 8.879, "b": 4.484, "c": 8.081, "beta": 101.73}, "sites": [["Sc", "4i", 0.0694, 0, 0.3433], ["Sc", "4i", 0.3555, 0, 0.1043], ["Cu", "2a", 0, 0, 0], ["Cu", "4i", 0.3681, 0, 0.4429], ["Au", "4i", 0.259, 0, 0.7393]], "relaxed_in": "r²SCAN", "starting_structure": "a calculated one from the Alexandria database"}, "ground_state": {"method": "r²SCAN", "program": "our DFT code", "energy_above_hull_meV_per_atom": 86, "magnetic_order": "none"}, "notes_on_the_results": {"notes": ["Within 1.5 eV of the Fermi level the density of states, per eV and atom and averaged over about 0.1 eV, is highest (1.27) at +0.85 eV. Within 1.5 eV of the Fermi level it is lowest (0.37) at the lower end of that range."]}, "run_times": {"this_property": ["Our DFT code, r²SCAN single point with density of states (9 atoms, 405 k-points, 2,601-point k-mesh for the density of states): 41 s on 16 vCPUs (Intel Xeon)."]}}